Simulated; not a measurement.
{"formula": "Tl2Zn(SeO4)2·6H2O", "space_group": "P2_1/c", "property": "electric field gradients and quadrupole couplings", "method": {"name": "r²SCAN", "program": "dft", "known_error": "In our tests on 74 crystals, 83 quadrupole couplings of various elements lay typically 10% from the measured ones, and within 25% four times in five, though small ones can be far off."}, "notes": ["The gradients are for atoms at rest. Vzz is the tensor's principal value of largest size. A coupling is the size of eQVzz/h, for the isotope's tabulated quadrupole moment Q (Stone, IAEA, INDC(NDS)-0833, 2021). A site's number counts its element's sites in the structure's order.", "Spin–orbit coupling is left out, which can move the gradients at and beside Tl. In our tests it moved some heavy elements' by next to nothing, and Bi's in Bi₂Se₃ by over half.", "We haven't compared a gradient at Tl with measurement, so the known error doesn't cover it.", "Our tests had no ²H. Where water or a CH₃, NH₃ or NH₄ group turns, a measured coupling is an average, and can be far smaller.", "The remaining notes are on the crystal's structure and ground state.", "The gap in r²SCAN is typically 20 to 30% too narrow, by our tests.", "With spin–orbit coupling a gap in r²SCAN is usually too narrow, so it needn't be nearer the real one than the gap without."], "caution": "Some of these results are doubtful; see the notes after them.", "structure": {"cell": {"a": 6.32, "b": 12.525, "c": 9.294, "beta": 105.17}, "sites": [["Tl", "4e", 0.3483, 0.1557, 0.6384], ["Zn", "2a", 0, 0, 0], ["H", "4e", 0.0051, 0.1859, 0.8573], ["H", "4e", 0.0669, 0.5966, 0.7649], ["H", "4e", 0.0984, 0.1235, 0.2467], ["H", "4e", 0.3183, 0.0866, 0.2105], ["H", "4e", 0.3256, 0.6399, 0.5254], ["H", "4e", 0.3357, 0.5555, 0.4032], ["Se", "4e", 0.2654, 0.6338, 0.09], ["O", "4e", 0.031, 0.6771, 0.1166], ["O", "4e", 0.0327, 0.1115, 0.834], ["O", "4e", 0.1664, 0.1089, 0.1654], ["O", "4e", 0.2239, 0.5628, 0.9367], ["O", "4e", 0.2951, 0.5646, 0.4974], ["O", "4e", 0.3947, 0.5576, 0.231], ["O", "4e", 0.4247, 0.7368, 0.0813]], "relaxed_in": "r²SCAN", "starting_structure": "a calculated one from the Materials Project"}, "values": {"sites": {"Tl": {"Vzz_1e21_V_per_m2": -3.49, "asymmetry": 0.76}, "Zn": {"Vzz_1e21_V_per_m2": -3.08, "asymmetry": 0.36, "Vzz_axis": "towards a neighbouring O", "isotope": "67Zn", "quadrupole_coupling_size_MHz": 9.1, "highest_NQR_line_MHz": 2.66}, "H1": {"Vzz_1e21_V_per_m2": 3.31, "asymmetry": 0.1, "isotope": "2H", "quadrupole_coupling_size_MHz": 0.228, "highest_NQR_line_MHz": 0.177}, "H2": {"Vzz_1e21_V_per_m2": 3.14, "asymmetry": 0.12, "isotope": "2H", "quadrupole_coupling_size_MHz": 0.217, "highest_NQR_line_MHz": 0.169}, "H3": {"Vzz_1e21_V_per_m2": 3.45, "asymmetry": 0.11, "isotope": "2H", "quadrupole_coupling_size_MHz": 0.238, "highest_NQR_line_MHz": 0.186}, "H4": {"Vzz_1e21_V_per_m2": 3.35, "asymmetry": 0.12, "isotope": "2H", "quadrupole_coupling_size_MHz": 0.231, "highest_NQR_line_MHz": 0.18}, "H5": {"Vzz_1e21_V_per_m2": 3.24, "asymmetry": 0.13, "isotope": "2H", "quadrupole_coupling_size_MHz": 0.224, "highest_NQR_line_MHz": 0.175}, "H6": {"Vzz_1e21_V_per_m2": 3.36, "asymmetry": 0.13, "isotope": "2H", "quadrupole_coupling_size_MHz": 0.232, "highest_NQR_line_MHz": 0.181}, "Se": {"Vzz_1e21_V_per_m2": -1.66, "asymmetry": 0.57}, "O1": {"Vzz_1e21_V_per_m2": 16.9, "asymmetry": 0.05, "isotope": "17O", "quadrupole_coupling_size_MHz": 10.5, "highest_NQR_line_MHz": 3.14}, "O2": {"Vzz_1e21_V_per_m2": -11.9, "asymmetry": 0.82, "isotope": "17O", "quadrupole_coupling_size_MHz": 7.37, "highest_NQR_line_MHz": 2.01}, "O3": {"Vzz_1e21_V_per_m2": -12.6, "asymmetry": 0.8, "isotope": "17O", "quadrupole_coupling_size_MHz": 7.79, "highest_NQR_line_MHz": 2.13}, "O4": {"Vzz_1e21_V_per_m2": 17.2, "asymmetry": 0.05, "isotope": "17O", "quadrupole_coupling_size_MHz": 10.7, "highest_NQR_line_MHz": 3.2}, "O5": {"Vzz_1e21_V_per_m2": -13.1, "asymmetry": 0.66, "isotope": "17O", "quadrupole_coupling_size_MHz": 8.1, "highest_NQR_line_MHz": 2.27}, "O6": {"Vzz_1e21_V_per_m2": 16.8, "asymmetry": 0.03, "isotope": "17O", "quadrupole_coupling_size_MHz": 10.4, "highest_NQR_line_MHz": 3.11}, "O7": {"Vzz_1e21_V_per_m2": 16.7, "asymmetry": 0.04, "isotope": "17O", "quadrupole_coupling_size_MHz": 10.3, "highest_NQR_line_MHz": 3.1}}}, "ground_state": {"method": "r²SCAN", "program": "dft", "energy_above_hull_meV_per_atom": 0, "magnetic_order": "none"}, "notes_on_the_results": {"notes": ["Where the asymmetry is near 1, Vzz's sign and axis say little.", "The remaining notes are on the crystal's structure and ground state.", "The ground state's band edges weren't searched for again with spin–orbit coupling, so its gap with that may be too wide."]}, "run_times": {"this_property": ["r²SCAN single point with electric field gradients (62 atoms, 63 k-points): 23 s on 16 vCPUs (AMD EPYC)."]}}